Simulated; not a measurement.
{"formula": "Sr3Ti2O5F4", "space_group": "I4/mmm", "property": "Raman spectrum", "method": {"name": "harmonic modes at Γ, from force constants, Born charges and Raman tensors by perturbation theory in r²SCAN, with Placzek's formula for a powder's areas at 532 nm and 300 K, off resonance", "program": "The DFT code, with our own scripts for the modes, their symmetries and their areas", "known_error": "In our tests on 40 insulators, half of 110 measured Raman lines were met within 1.4%, and nine in ten within 7%; none of those crystals had an imaginary mode at Γ."}, "notes": ["Strongest means of largest area. Widths aren't calculated, and a narrow line may stand taller.", "A mode whose frequency is imaginary or zero has no Raman strength.", "Only a few kinds of bond are examined in naming a mode's motion, so it may also stretch others.", "A negative frequency is an imaginary one.", "Wavevectors q are in the reciprocal axes of the conventional cell.", "The remaining notes are on the crystal's structure and ground state.", "The gap in r²SCAN is typically 20 to 30% too narrow, by our tests."], "caution": "Some of these results are doubtful; see the notes after them.", "values": {"lines_allowed_by_symmetry": 12, "strongest_line_cm-1": null, "strongest_line_percent_of_area": null, "strongest_line_efficiency_1e-9_per_cm_per_sr": null, "total_efficiency_1e-9_per_cm_per_sr": null, "lines": [{"frequency_cm-1": -141, "symmetry": "Eg", "area_percent_of_strongest": null, "kinetic_energy_and_motion": "Ti 64%, O 29%; stretches Ti–O"}, {"frequency_cm-1": 105, "symmetry": "Eg", "area_percent_of_strongest": null, "kinetic_energy_and_motion": "Sr 97%"}, {"frequency_cm-1": 133, "symmetry": "Eg", "area_percent_of_strongest": null, "kinetic_energy_and_motion": "O 47%, Ti 35%, F 18%"}, {"frequency_cm-1": 179, "symmetry": "A1g", "area_percent_of_strongest": null, "kinetic_energy_and_motion": "Sr 88%"}, {"frequency_cm-1": 205, "symmetry": "Eg", "area_percent_of_strongest": null, "kinetic_energy_and_motion": "F 72%, O 27%"}, {"frequency_cm-1": 226, "symmetry": "B1g", "area_percent_of_strongest": null, "kinetic_energy_and_motion": "O 96%"}, {"frequency_cm-1": 232, "symmetry": "A1g", "area_percent_of_strongest": null, "kinetic_energy_and_motion": "O 42%, Ti 40%"}, {"frequency_cm-1": 264, "symmetry": "B1g", "area_percent_of_strongest": null, "kinetic_energy_and_motion": "F 96%"}, {"frequency_cm-1": 347, "symmetry": "Eg", "area_percent_of_strongest": null, "kinetic_energy_and_motion": "F 98%"}, {"frequency_cm-1": 445, "symmetry": "A1g", "area_percent_of_strongest": null, "kinetic_energy_and_motion": "F 51%, O 40%"}, {"frequency_cm-1": 494, "symmetry": "Eg", "area_percent_of_strongest": null, "kinetic_energy_and_motion": "O 96%; stretches Ti–O"}, {"frequency_cm-1": 592, "symmetry": "A1g", "area_percent_of_strongest": null, "kinetic_energy_and_motion": "Ti 48%, F 37%; stretches Ti–F"}], "optical_modes_by_where_symmetry_allows_them": {"Raman": "4A1g + 2B1g + 6Eg", "infrared": "6A2u + 7Eu", "neither Raman nor infrared": "B2u"}, "mean_electronic_permittivity": 4.15}, "structure": {"cell": {"a": 3.889, "c": 23.202}, "sites": [["Sr", "2a", 0, 0, 0], ["Sr", "4e", 0, 0, 0.186], ["Ti", "4e", 0, 0, 0.4174], ["O", "2b", 0, 0, 0.5], ["O", "8g", 0, 0.5, 0.0845], ["F", "4d", 0, 0.5, 0.25], ["F", "4e", 0, 0, 0.3329]], "relaxed_in": "r²SCAN", "starting_structure": "a calculated one from the Open Quantum Materials Database"}, "ground_state": {"method": "r²SCAN", "program": "dft", "energy_above_hull_meV_per_atom": 53, "magnetic_order": "none"}, "notes_on_the_results": {"notes": ["By the unsettled areas, the line of largest area above 50 cm⁻¹, at 232 cm⁻¹ and of symmetry A1g, has an efficiency of 76.6 × 10⁻⁹ per cm and steradian, and 28% of the area of all the lines above 50 cm⁻¹. Together, they have 269 × 10⁻⁹ per cm and steradian.", "The line at 179 cm⁻¹ is 75% as strong as the strongest, so the calculation's error could make them change places.", "No strongest line or area counts as a value, since the structure is unstable as calculated.", "In the vibration at 232 cm⁻¹, with the largest move of an atom taken as 0.1 Å, the first-order changes of length include 0.00 to +0.08 Å for Ti–O (1.92 to 1.94 Å long, and changing most at 1.92), −0.03 Å for Ti–F (1.96 Å long), −0.01 to +0.02 Å for Sr–F (2.45 to 2.78 Å long) and −0.10 to +0.07 Å for Sr–O (2.75 to 3.05 Å long, and changing most at 3.05).", "For the three strongest lines by the unsettled areas, the sites with at least 15% of the kinetic energy are: O2 (42%) and Ti (40%) in the A1g line at 232 cm⁻¹; Sr2 (88%) in the A1g line at 179 cm⁻¹; F2 (69%) and O2 (27%) in the Eg line at 205 cm⁻¹. An element's sites are numbered in the structure's order.", "With a least direct gap of only 2.71 eV in r²SCAN, the Raman strengths are rough, and in our test a gap of 1.2 eV gave ZnO the wrong strongest line. They grow fast as a gap narrows, so any error in the gap shows in them, and a laser of 2.33 eV that is near the real gap, or above it, gives other strengths, by resonance.", "An imaginary frequency means that in r²SCAN the crystal would distort along that vibration. Moving the atoms along the vibration at 165i cm⁻¹ would lower the space group to Imm2 or Fmm2, or further, depending on how its components are combined.", "An imaginary mode, Eu at 165i cm⁻¹, isn't Raman-active, and so isn't among the lines.", "Its harmonic spectrum, by frozen waves, has a mode of 165i cm⁻¹ at q = (0, 0, 1/2), so the crystal may distort at 0 K, and all of this is for the undistorted structure."]}, "run_times": {"this_property": ["r²SCAN DFPT Γ-point phonons, permittivity and Born charges with their ground state (14 atoms, 100 k-points, further k-points of its own for the field's response): 34 s on 16 vCPUs (AMD EPYC).", "r²SCAN DFPT Raman tensors and χ⁽²⁾ with their ground state (14 atoms, 49 k-points, 200-point k-mesh for the density and further k-points of its own for the field's response): 84 s on 16 vCPUs (AMD EPYC).", "Together these used 31 vCPU-minutes."]}}